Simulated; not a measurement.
{"material": "amorphous Al₃₇Si₃₇Hf₂₆ oxide", "family": "amorphous high-κ oxides", "design": {"base": "Hf", "second": "Si", "second_percent": 37, "third": "Al", "third_percent": 37, "fourth": null, "fourth_percent": 0, "nitrogen": 0}, "nominal_atomic_percent": {"Al": 13.14, "Hf": 9.24, "O": 64.48, "Si": 13.14}, "method": "One cell of this glass, which learned potentials quenched from the melt and DFT then relaxed. One cell's values scatter about the glass's. Springs kept the hot anions from pairing. So fast a quench leaves more disorder than a real glass has, and the composition may really crystallise or unmix. VASP then calculated the cells in r²SCAN+rVV10 at one k-point, without spin. A cell counts as relaxed if no force is over 0.15 eV/Å. A learned potential proposes how the ions follow a strain or a field, and directions in which it slides are pinned. That can leave one cell's modulus a fifth too high. The moduli are Voigt's averages, an upper bound. Neighbours are counted within 1.32 times the cation's usual distance to its three nearest anions, and their means are over the cations. The mean bond length averages each kind of bond's median. The formation energy is from the elements' crystals and molecules, whose runs had their own cutoff and k-meshes, with no correction. The electrons' responses are plain r²SCAN's. The spectrum is of independent electrons on a finer mesh, with the empty bands raised by HSE06's shift. Tauc's line is fitted where α is 30,000 to 200,000 per cm, and no gap is given where it ends well below the cells' lowest transitions. The index is at 633 nm, from ε∞ in a finite field, with that spectrum's dispersion.", "check_against_measurements": {"summary": "Against measurements on dense films and bulk glasses of oxides and oxynitrides, this method's mean error, and its root-mean-square error in a change, were: density 1% low and 5% (45 cases); Young's modulus 18% low and 21% (29 cases); index 1% high and 3% (34 cases); dielectric constant κ 3% low and 37% (76 cases); Tauc gap 13% low and 23% (31 cases, and 1 with no value). Over amorphous materials of all sorts, they were 1% high and 2% for 50 bond lengths, and 1% high and 13% for 53 coordination numbers. No formation energy or thermal conductivity was compared.", "properties": {"density": {"bar": "met", "least_change_taken_as_resolved": "12%"}, "Young's modulus": {"bar": "missed, with an error in a change of 21% (23% among films), against a bar of 11% and 64% for predicting no change", "least_change_taken_as_resolved": "26%"}, "refractive index": {"bar": "missed, with an error in a change of 4.1% among films, against a bar of 3.5% and 19% for predicting no change", "least_change_taken_as_resolved": "7%"}, "dielectric constant κ": {"bar": "missed, with an error in a change of 37% (45% among films), against a bar of 15% and 90% for predicting no change", "least_change_taken_as_resolved": "57%"}, "Tauc gap": {"bar": "missed, with an error in a change of 23%, against a bar of 9% and 39% for predicting no change", "least_change_taken_as_resolved": "26%"}, "mean bond length": {"bar": "missed, with an error in a change of 2.7% among films, against a bar of 2% and 22% for predicting no change", "least_change_taken_as_resolved": "4%"}, "mean coordination number": {"bar": "missed, with an error in a change of 13% (15% among films), against a bar of 10% and 69% for predicting no change", "least_change_taken_as_resolved": "17%"}}}, "atoms_in_the_cell": {"Al": 14, "Hf": 9, "O": 65, "Si": 13}, "density_g_per_cm3": 4.455, "youngs_modulus_gpa": 87.499, "mean_coordination": 4.75, "mean_bond_length_angstrom": 1.855, "formation_energy_ev_per_atom": -3.193, "bulk_modulus_gpa": 67.576, "shear_modulus_gpa": 34.068, "failures": [], "structure_from_the_learned_potential": {"cubic_cell_side_angstrom": 10.869, "positions_angstrom": {"Al": [[5.953, 6.345, 5.486], [3.508, 8.513, 10.492], [10.709, 1.605, 5.793], [1.237, 1.644, 8.387], [1.904, 5.128, 5.746], [3.509, 6.994, 7.625], [7.17, 3.425, 2.477], [8.924, 6.633, 0.387], [8.345, 9.709, 7.65], [4.1, 2.475, 9.949], [9.314, 2.859, 8.541], [9.798, 3.046, 3.894], [5.183, 4.715, 7.846], [4.556, 0.135, 0.279]], "Hf": [[1.942, 3.729, 3.027], [7.929, 3.951, 6.017], [5.47, 9.118, 7.466], [10.536, 5.764, 8.006], [2.06, 4.56, 9.781], [5.974, 1.461, 7.757], [1.745, 0.672, 1.099], [4.983, 3.288, 4.487], [10.24, 3.666, 0.689]], "O": [[2.454, 7.3, 0.334], [0.095, 0.161, 4.85], [9.018, 2.201, 10.231], [9.201, 6.551, 3.259], [8.998, 2.293, 5.311], [0.95, 5.79, 4.393], [7.681, 2.486, 7.701], [2.7, 10.548, 4.811], [1.929, 9.261, 6.94], [5.024, 6.293, 1.14], [9.243, 4.366, 7.503], [0.555, 2.801, 4.565], [8.843, 4.944, 0.629], [0.852, 0.532, 9.722], [5.171, 8.687, 0.154], [2.441, 2.697, 9.132], [4.21, 10.686, 7.13], [0.745, 8.874, 10.02], [6.321, 6.882, 3.842], [9.542, 10.392, 10.784], [5.5, 2.038, 5.877], [10.804, 4.435, 2.642], [7.445, 8.095, 7.836], [1.892, 1.056, 6.895], [6.811, 10.48, 8.193], [5.353, 4.72, 6.009], [10.606, 1.54, 1.163], [2.394, 6.858, 6.244], [7.767, 6.203, 5.641], [6.842, 4.086, 4.125], [6.252, 4.018, 1.155], [1.458, 4.133, 0.783], [9.908, 9.877, 8.296], [3.827, 8.317, 8.716], [5.052, 3.124, 8.505], [8.836, 2.97, 2.433], [10.794, 7.339, 6.792], [9.506, 4.61, 4.791], [5.01, 7.228, 6.692], [5.121, 0.974, 9.659], [8.45, 10.448, 6.102], [10.561, 7.103, 0.772], [3.647, 5.438, 8.375], [8.899, 6.568, 9.334], [6.128, 9.377, 5.637], [3.025, 10.098, 0.16], [6.861, 5.336, 7.887], [3.493, 1.601, 0.517], [8.327, 8.562, 4.381], [7.284, 10.82, 3.709], [3.969, 4.174, 10.719], [7.532, 7.507, 0.959], [1.009, 6.362, 9.436], [7.819, 0.853, 1.322], [3.0, 4.029, 4.876], [10.54, 1.947, 7.597], [5.44, 10.751, 1.719], [3.986, 4.226, 2.562], [1.325, 10.219, 2.515], [1.186, 4.713, 7.271], [2.117, 1.93, 2.595], [10.79, 3.956, 9.534], [0.97, 8.584, 4.594], [6.053, 2.081, 2.96], [6.224, 6.753, 9.752]], "Si": [[7.529, 9.848, 4.945], [6.622, 0.628, 2.429], [9.178, 0.994, 0.486], [4.802, 4.686, 1.193], [1.197, 8.058, 6.094], [10.352, 5.547, 3.778], [1.225, 10.16, 4.12], [7.402, 6.666, 8.662], [7.911, 7.041, 4.174], [6.033, 7.348, 0.409], [0.93, 7.433, 10.713], [2.725, 10.634, 6.429], [10.682, 10.122, 9.648]]}}, "structure_relaxed_by_dft": {"cubic_cell_side_angstrom": 10.81, "positions_angstrom": {"Al": [[5.905, 6.316, 5.424], [3.462, 8.484, 10.422], [10.598, 1.557, 5.743], [1.236, 1.63, 8.322], [1.896, 5.061, 5.751], [3.493, 6.963, 7.575], [7.108, 3.457, 2.433], [8.875, 6.619, 0.421], [8.335, 9.643, 7.617], [4.095, 2.449, 9.913], [9.279, 2.857, 8.496], [9.713, 3.004, 3.847], [5.149, 4.671, 7.794], [4.56, 0.078, 0.306]], "Hf": [[1.907, 3.703, 3.03], [7.842, 3.884, 5.973], [5.469, 9.059, 7.458], [10.447, 5.736, 7.97], [2.053, 4.529, 9.689], [5.96, 1.427, 7.733], [1.755, 0.695, 1.099], [4.937, 3.257, 4.443], [10.158, 3.633, 0.677]], "O": [[2.469, 7.235, 0.34], [0.102, 0.124, 4.809], [8.96, 2.161, 10.179], [9.149, 6.528, 3.232], [8.911, 2.25, 5.259], [0.934, 5.699, 4.393], [7.654, 2.467, 7.685], [2.712, 10.473, 4.756], [1.932, 9.198, 6.885], [4.977, 6.337, 1.111], [9.19, 4.342, 7.41], [0.522, 2.765, 4.536], [8.766, 4.932, 0.651], [0.86, 0.539, 9.676], [5.147, 8.745, 0.103], [2.439, 2.662, 9.081], [4.222, 10.632, 7.081], [0.782, 8.815, 9.988], [6.278, 6.897, 3.795], [9.505, 10.306, 10.74], [5.576, 2.065, 5.843], [10.718, 4.394, 2.617], [7.45, 8.035, 7.76], [1.917, 1.052, 6.844], [6.816, 10.399, 8.196], [5.305, 4.703, 5.966], [10.542, 1.522, 1.185], [2.388, 6.794, 6.201], [7.714, 6.186, 5.604], [6.777, 4.103, 4.079], [6.196, 4.047, 1.111], [1.419, 4.07, 0.757], [9.904, 9.787, 8.248], [3.784, 8.282, 8.667], [5.022, 3.085, 8.458], [8.752, 2.93, 2.388], [10.727, 7.287, 6.736], [9.402, 4.56, 4.74], [4.994, 7.196, 6.657], [5.117, 0.938, 9.629], [8.444, 10.437, 6.097], [10.508, 7.075, 0.82], [3.63, 5.411, 8.328], [8.857, 6.528, 9.306], [6.125, 9.355, 5.631], [2.985, 10.051, 0.175], [6.82, 5.283, 7.866], [3.524, 1.592, 0.547], [8.307, 8.56, 4.347], [7.273, 0.039, 3.731], [3.926, 4.181, 10.649], [7.493, 7.533, 0.952], [0.966, 6.308, 9.42], [7.733, 0.808, 1.295], [2.976, 3.963, 4.871], [10.478, 1.917, 7.537], [5.366, 10.651, 1.806], [3.941, 4.27, 2.547], [1.314, 10.139, 2.46], [1.204, 4.676, 7.301], [2.163, 1.9, 2.632], [10.67, 3.921, 9.454], [0.993, 8.498, 4.529], [5.984, 2.106, 2.909], [6.176, 6.797, 9.676]], "Si": [[7.519, 9.844, 4.938], [6.564, 0.634, 2.438], [9.116, 0.962, 0.501], [4.747, 4.723, 1.172], [1.199, 7.993, 6.037], [10.273, 5.502, 3.761], [1.236, 10.078, 4.066], [7.367, 6.626, 8.61], [7.867, 7.041, 4.148], [5.996, 7.391, 0.394], [0.936, 7.377, 10.693], [2.738, 10.568, 6.377], [10.653, 10.054, 9.608]]}}, "run_times": ["melt and quench on the learned potential PET-MAD-S 1.6 (with VASP's single points, to correct its pressure), 6 runs (96 to 101 atoms): 3,036 to 5,964 s each on 4 vCPUs (AMD EPYC, Intel Xeon).", "r²SCAN+rVV10 relaxation in VASP, 6 runs (96 to 101 atoms): 187 to 845 s each on 16 vCPUs (AMD EPYC, Intel Xeon).", "r²SCAN response to a field in VASP, 4 runs (96 to 101 atoms): 838 to 1,474 s each on 16 vCPUs (AMD EPYC, Intel Xeon).", "r²SCAN+rVV10 force constants in VASP, 4 runs (96 to 101 atoms): 490 to 913 s each on 16 vCPUs (AMD EPYC, Intel Xeon).", "r²SCAN+rVV10 elastic constants in VASP, 5 runs (96 to 101 atoms): 483 to 1,029 s each on 16 vCPUs (AMD EPYC, Intel Xeon).", "HSE06 levels in VASP, 4 runs (96 to 101 atoms): 103 to 145 s each on 16 vCPUs (AMD EPYC, Intel Xeon).", "r²SCAN optical spectrum in VASP, 4 runs (96 to 101 atoms): 536 to 600 s each on 16 vCPUs (AMD EPYC, Intel Xeon).", "r²SCAN+rVV10 elastic constants in VASP, with no result: 997 s on 16 vCPUs (AMD EPYC).", "r²SCAN response to a field in VASP (again, by damped steps, as the Born charges had missed their sum rule) (99 atoms): 1,184 s on 16 vCPUs (AMD EPYC)."]}